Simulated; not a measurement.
{"formula": "La6ScMg5", "space_group": "Cmmm", "property": "plasma frequency and Fermi velocity", "method": {"name": "r²SCAN", "program": "The DFT code and BoltzTraP2 26.3.1", "known_error": "In our tests on 28 metals, its plasma frequencies missed the measured ones by 13% in the median and were mostly too high, most of all in the magnets Fe and FeSn, at 1.7 and 2.6 times the measured."}, "notes": ["BoltzTraP2 interpolated the bands from 672 irreducible k-points. The sums over the Fermi surface are at 300 K, without spin–orbit coupling. The plasma frequency is Drude's, unscreened. All electrons are taken to have one mean free path λ, which isn't calculated. Correlations that make electrons heavier are left out."], "values": {"plasma_frequency_eV": 2.38, "rms_fermi_velocity_1e5_m_per_s": 2.57, "resistivity_times_mean_free_path_1e-16_ohm_m2": 23.9, "lowest_plasma_frequency_eV": 2.34, "highest_plasma_frequency_eV": 2.41, "resistivity_times_mean_free_path_along_best_axis_1e-16_ohm_m2": 23.0, "resistivity_times_mean_free_path_along_worst_axis_1e-16_ohm_m2": 25.1}, "structure": {"cell": {"a": 5.631, "b": 16.918, "c": 7.933}, "sites": [["La", "4k", 0, 0, 0.2558], ["La", "8n", 0, 0.3332, 0.249], ["Sc", "2b", 0.5, 0, 0], ["Mg", "2c", 0.5, 0, 0.5], ["Mg", "4i", 0, 0.1619, 0], ["Mg", "4j", 0, 0.1678, 0.5]], "relaxed_in": "r²SCAN", "starting_structure": "a calculated one from the Alexandria database"}, "ground_state": {"method": "r²SCAN", "program": "dft", "energy_above_hull_meV_per_atom": 28, "magnetic_order": "none"}, "notes_on_the_results": {"notes": ["The plasma frequency is 2.41 eV along c, 2.40 along a and 2.34 along b, with a root mean square of 2.38. On their own k-mesh, these sums have 1.04 states per eV and atom at the Fermi level.", "The resistivity times λ is 23.0 × 10⁻¹⁶ Ω m² along a, 23.8 along b and 25.1 along c, with a harmonic mean of 23.9."]}, "run_times": {"this_property": ["r²SCAN single point with band energies, 7 runs (12 atoms, 144 k-points): from 14 s (bands at 45 k-points) to 53 s (bands at 672 k-points) on 16 vCPUs (AMD EPYC), summing to 3.4 min.", "BoltzTraP2, band interpolation and Boltzmann transport, 4 runs (12 atoms, 10 bands): from 3 s (45 irreducible k-points) to 5 s (672 irreducible k-points) on 4 vCPUs (AMD EPYC), summing to 15 s.", "Together these used 55 vCPU-minutes."]}}